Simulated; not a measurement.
{"material": "amorphous Sb₃₈As₂₀Te₄₂", "family": "infrared chalcogenide glasses", "design": {"base": "Te", "second": "As", "second_percent": 20, "third": "Sb", "third_percent": 38, "fourth": null, "fourth_percent": 0}, "nominal_atomic_percent": {"As": 20.0, "Sb": 38.0, "Te": 42.0}, "method": "One cell of this glass, which learned potentials quenched from the melt and DFT then relaxed. One cell's values scatter about the glass's. The melts were cooled under a load, which was chosen to bring six trial glasses near their measured densities. So fast a quench leaves more disorder than a real glass has, and the composition may really crystallise or unmix. VASP then calculated the cells in r²SCAN+rVV10 at one k-point, without spin. A cell counts as relaxed if no force is over 0.15 eV/Å. A learned potential proposes how the ions follow a strain or a field, and directions in which it slides are pinned. That can leave one cell's modulus a fifth too high. The moduli are Voigt's averages, an upper bound. Neighbours are counted within 0.4 Å of the sum of their covalent radii but not across four-membered rings, and their means are over the atoms. The mean bond length averages each kind of bond's median. The formation energy is from the elements' crystals and molecules, whose runs had their own cutoff and k-meshes, with no correction. The electrons' responses are plain r²SCAN's. The spectrum is of independent electrons on a finer mesh, with the empty bands raised by HSE06's shift. Tauc's line is fitted where α is 100,000 to 400,000 per cm. The index is at 1550 nm, from that spectrum alone. The index leaves out the defects' absorption, below the Tauc gap or under 0.25 eV in r²SCAN. A nearly gapless cell's index can be a fifth from the others'.", "check_against_measurements": {"summary": "Against measurements on chalcogenide films and glasses, this method's mean error, and its root-mean-square error in a change, were: density 3% low and 4% (32 cases, and 1 with no value); Young's modulus 14% low and 20% (32 cases); index 7% high and 11% (18 cases); dielectric constant κ 4% high and 24% (8 cases, and 2 with no value); Tauc gap 22% low and 29% (27 cases). Over amorphous materials of all sorts, they were 1% high and 2% for 50 bond lengths, and 1% high and 13% for 53 coordination numbers. Between like materials the Tauc gap did no better than predicting no change. There were too few cases to judge dielectric constant κ. No formation energy or thermal conductivity was compared.", "properties": {"density": {"bar": "met", "least_change_taken_as_resolved": "10%"}, "Young's modulus": {"bar": "missed, with an error in a change of 20%, against a bar of 13% and 44% for predicting no change", "least_change_taken_as_resolved": "22%"}, "refractive index": {"bar": "missed, with an error in a change of 11%, against a bar of 3.5% and 22% for predicting no change", "least_change_taken_as_resolved": "13%"}, "mean bond length": {"bar": "missed, with an error in a change of 2.7% among films, against a bar of 2% and 22% for predicting no change", "least_change_taken_as_resolved": "4%"}, "mean coordination number": {"bar": "missed, with an error in a change of 13% (15% among films), against a bar of 10% and 69% for predicting no change", "least_change_taken_as_resolved": "17%"}}, "failed": {"Tauc gap, between like materials": "an error in a change of 29%, against a bar of 9% and 24% for predicting no change"}}, "atoms_in_the_cell": {"As": 20, "Sb": 38, "Te": 42}, "density_g_per_cm3": 5.776, "youngs_modulus_gpa": 24.376, "mean_coordination": 2.82, "mean_bond_length_angstrom": 2.805, "formation_energy_ev_per_atom": 0.047, "refractive_index": 5.168, "tauc_gap_ev": 0.624, "bulk_modulus_gpa": 19.047, "shear_modulus_gpa": 9.472, "electronic_dielectric_constant": 21.947, "hse06_gap_between_levels_at_gamma_ev": 0.78, "failures": [], "structure_from_the_learned_potential": {"cubic_cell_side_angstrom": 14.659, "positions_angstrom": {"As": [[13.344, 3.902, 10.016], [6.886, 1.134, 6.286], [2.373, 4.244, 1.134], [5.557, 4.458, 10.879], [8.02, 10.06, 9.367], [9.843, 0.088, 4.866], [7.046, 2.385, 4.187], [3.903, 14.233, 10.144], [5.567, 10.97, 2.443], [4.918, 3.455, 3.638], [7.253, 0.919, 9.819], [5.857, 12.778, 10.604], [3.427, 3.258, 10.845], [3.74, 7.031, 11.364], [10.598, 6.684, 14.571], [2.073, 5.28, 11.606], [3.237, 2.978, 5.361], [9.819, 10.039, 7.651], [9.598, 0.284, 2.435], [9.373, 14.492, 10.394]], "Sb": [[2.339, 12.761, 8.515], [2.043, 9.279, 11.596], [1.217, 4.993, 3.449], [0.278, 2.295, 11.388], [4.029, 10.408, 8.293], [1.908, 0.713, 4.683], [0.278, 6.1, 9.754], [2.652, 12.303, 1.514], [11.447, 5.72, 12.16], [9.026, 12.366, 12.186], [11.242, 9.036, 13.503], [10.215, 12.831, 8.387], [3.89, 10.28, 5.307], [9.468, 5.594, 2.966], [12.85, 14.153, 7.557], [6.284, 13.146, 3.85], [7.849, 9.609, 2.766], [10.952, 2.436, 1.523], [0.872, 5.858, 14.122], [5.586, 11.19, 14.381], [11.829, 9.008, 9.113], [14.081, 11.063, 14.068], [0.387, 8.873, 2.803], [8.03, 6.905, 13.883], [8.937, 7.596, 6.756], [7.191, 2.552, 11.953], [6.97, 0.623, 2.037], [11.337, 13.305, 13.721], [2.767, 7.629, 5.87], [12.615, 5.979, 5.276], [5.458, 5.927, 4.726], [1.373, 1.797, 0.738], [11.1, 1.986, 10.63], [8.083, 2.85, 7.995], [4.885, 4.49, 0.191], [4.529, 1.765, 7.383], [12.489, 14.18, 4.682], [13.813, 3.427, 7.428]], "Te": [[6.907, 13.608, 13.881], [0.742, 1.06, 7.59], [1.685, 4.819, 7.692], [13.785, 3.592, 13.734], [12.31, 11.396, 5.009], [2.999, 7.484, 2.967], [3.585, 0.446, 2.177], [6.69, 12.113, 8.161], [1.777, 9.633, 0.12], [6.65, 7.907, 8.749], [14.637, 8.321, 5.68], [0.705, 12.046, 11.254], [8.147, 9.799, 14.029], [11.674, 11.639, 10.52], [11.067, 3.513, 4.394], [13.756, 6.234, 1.968], [10.981, 1.944, 7.761], [6.886, 6.986, 1.969], [10.098, 1.169, 13.662], [8.477, 3.676, 0.927], [10.834, 8.019, 4.377], [4.398, 7.143, 13.884], [1.562, 11.514, 4.034], [3.847, 2.225, 13.236], [0.063, 13.366, 0.93], [4.828, 10.345, 11.271], [1.63, 8.865, 8.79], [12.298, 9.904, 1.437], [5.598, 4.606, 8.244], [8.064, 5.009, 5.408], [11.559, 6.049, 7.906], [13.264, 0.062, 11.035], [2.633, 13.715, 12.393], [8.816, 12.295, 4.908], [10.585, 12.582, 1.714], [13.731, 7.955, 12.331], [6.859, 9.076, 5.392], [3.921, 13.687, 6.313], [9.922, 7.825, 10.865], [14.471, 2.338, 3.114], [9.034, 4.449, 10.912], [14.041, 11.5, 7.219]]}}, "structure_relaxed_by_dft": {"cubic_cell_side_angstrom": 14.891, "positions_angstrom": {"As": [[13.397, 3.975, 10.261], [7.036, 1.218, 6.437], [2.536, 4.307, 1.308], [5.742, 4.402, 11.325], [8.022, 10.178, 9.577], [10.08, 0.085, 4.941], [7.186, 2.496, 4.333], [4.114, 14.329, 10.295], [5.806, 11.323, 2.492], [5.005, 3.531, 3.858], [7.441, 0.923, 9.943], [5.855, 12.705, 10.824], [3.475, 3.228, 11.053], [3.863, 6.935, 11.483], [10.575, 6.95, 14.881], [2.101, 5.216, 11.762], [3.258, 2.944, 5.498], [9.903, 10.229, 7.939], [9.78, 0.302, 2.51], [9.487, 14.539, 10.506]], "Sb": [[2.46, 13.023, 8.486], [2.233, 9.215, 11.554], [1.026, 5.062, 3.368], [0.189, 2.329, 11.531], [3.996, 10.562, 8.224], [2.008, 0.644, 4.813], [0.2, 6.088, 10.005], [2.729, 12.481, 1.471], [11.452, 5.878, 12.535], [9.184, 12.558, 12.374], [11.389, 9.267, 13.829], [10.565, 12.935, 8.456], [3.812, 10.45, 5.304], [9.598, 5.772, 3.006], [13.386, 14.351, 7.583], [6.49, 13.435, 3.99], [8.041, 9.88, 2.848], [11.252, 2.472, 1.714], [0.978, 5.678, 14.419], [5.735, 11.546, 14.71], [11.949, 9.164, 9.382], [14.417, 11.252, 14.018], [0.359, 9.012, 2.56], [7.951, 7.153, 14.262], [9.044, 7.778, 6.788], [7.468, 2.403, 12.199], [7.128, 0.763, 2.222], [11.523, 13.474, 13.983], [2.677, 7.795, 5.645], [12.85, 6.278, 5.3], [5.402, 5.765, 5.337], [1.274, 1.987, 0.965], [11.145, 1.769, 10.956], [8.363, 2.874, 8.192], [5.593, 4.407, 14.021], [4.69, 1.997, 7.519], [12.707, 14.275, 4.731], [13.758, 3.54, 7.629]], "Te": [[7.291, 13.852, 14.164], [0.716, 1.217, 7.862], [1.349, 5.001, 7.712], [13.976, 3.493, 13.965], [12.297, 11.6, 5.525], [2.903, 7.574, 2.796], [3.541, 0.44, 2.349], [6.765, 12.267, 8.383], [1.85, 9.907, 0.066], [6.749, 8.029, 8.78], [14.822, 8.581, 5.56], [0.978, 12.181, 11.418], [8.127, 10.012, 14.274], [12.072, 11.804, 10.593], [11.209, 3.721, 4.417], [13.882, 6.397, 1.851], [10.956, 1.734, 7.996], [6.987, 7.3, 2.082], [10.357, 1.098, 13.974], [8.847, 3.763, 0.971], [11.012, 8.25, 4.44], [4.237, 6.953, 14.07], [1.537, 11.732, 3.946], [3.677, 2.268, 13.489], [0.26, 13.584, 0.572], [4.911, 10.261, 11.501], [1.79, 8.838, 8.837], [12.544, 10.261, 1.378], [5.302, 4.813, 8.016], [8.201, 5.224, 5.492], [11.765, 6.114, 7.891], [13.418, 0.069, 11.234], [2.787, 13.969, 12.549], [9.01, 12.546, 5.134], [10.767, 12.823, 1.758], [13.733, 8.043, 12.798], [7.026, 9.378, 5.48], [4.035, 13.942, 6.272], [10.024, 7.898, 11.016], [14.605, 2.398, 3.331], [8.945, 4.657, 11.31], [14.727, 11.892, 7.155]]}}, "run_times": ["melt and quench on a learned NEP in LAMMPS, and an anneal on PET-MAD-S 1.6, 6 runs (100 atoms): 1,149 to 1,478 s each on 4 vCPUs (AMD EPYC).", "r²SCAN+rVV10 relaxation in VASP, 6 runs (100 atoms): 666 to 1,457 s each on 16 vCPUs (AMD EPYC, Intel Xeon).", "r²SCAN response to a field in VASP, with no result, 3 runs: 101 to 11,066 s each on 16 vCPUs (AMD EPYC).", "r²SCAN+rVV10 elastic constants in VASP, 6 runs (100 atoms): 850 to 1,960 s each on 16 vCPUs (AMD EPYC, Intel Xeon).", "HSE06 levels in VASP, 4 runs (100 atoms): 148 to 281 s each on 16 vCPUs (AMD EPYC, Intel Xeon).", "r²SCAN optical spectrum in VASP, 4 runs (100 atoms): 538 to 921 s each on 16 vCPUs (AMD EPYC, Intel Xeon).", "r²SCAN response to a field in VASP (100 atoms): 6,240 s on 16 vCPUs (AMD EPYC).", "r²SCAN+rVV10 force constants in VASP (100 atoms): 774 s on 16 vCPUs (AMD EPYC)."]}